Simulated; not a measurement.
{"formula": "Hg2Ta2F11", "space_group": "C2/c", "property": "spin–orbit splittings at the band edges", "method": {"name": "r²SCAN with spin–orbit coupling", "program": "dft", "known_error": "In our tests on 11 semiconductors with no atom heavier than tellurium, r²SCAN's split-off energies were typically 5% under the measured ones (in Carrier and Wei, arXiv:cond-mat/0403409), while its gaps are usually too narrow, and its spin splittings have had only one test against measurement (Sakano et al., arXiv:1205.3005)."}, "notes": ["The bands, and so the gap, were made self-consistent with spin–orbit coupling, with no atom moved.", "The crystal has an inversion, which with time reversal keeps every level twofold, so no band's spins are split.", "Coordinates of k are in the reciprocal axes of the conventional cell.", "The remaining notes are on the crystal's structure and ground state.", "The gap of a halide in r²SCAN is typically 25 to 35% too narrow, by our tests."], "values": {"r²SCAN_gap_without_the_coupling_eV": 1.15, "r²SCAN_gap_with_the_coupling_eV": 1.17, "valence_top_at": "near k = (0.08, 0.42, −0.08)", "conduction_bottom_at": "Γ", "valence_spin_splitting_meV": 0, "valence_spin_splitting_coefficient_α_eV_Å": 0, "conduction_spin_splitting_meV": 0, "conduction_spin_splitting_coefficient_α_eV_Å": 0}, "structure": {"cell": {"a": 22.909, "b": 7.509, "c": 14.529, "beta": 126.08}, "sites": [["Hg", "8f", 0.0681, 0.2331, 0.2889], ["Hg", "8f", 0.2082, 0.2403, 0.3758], ["Ta", "8f", 0.1044, 0.3074, 0.6312], ["Ta", "8f", 0.1519, 0.268, 0.0214], ["F", "8f", 0.0263, 0.2271, 0.4872], ["F", "8f", 0.045, 0.4489, 0.651], ["F", "8f", 0.0629, 0.1498, 0.9256], ["F", "8f", 0.0988, 0.4714, 0.0393], ["F", "8f", 0.1079, 0.1154, 0.7139], ["F", "8f", 0.1307, 0.408, 0.897], ["F", "8f", 0.1615, 0.1737, 0.1504], ["F", "8f", 0.1676, 0.2166, 0.5959], ["F", "8f", 0.1864, 0.4278, 0.754], ["F", "8f", 0.2034, 0.0944, 0.0063], ["F", "8f", 0.2348, 0.4119, 0.12]], "relaxed_in": "r²SCAN", "starting_structure": "a calculated one from the Materials Project"}, "ground_state": {"method": "r²SCAN", "program": "dft", "energy_above_hull_meV_per_atom": 0, "magnetic_order": "none"}, "notes_on_the_results": {"notes": ["Without the coupling, neither edge is a threefold level that lies clear of the other bands, so no split-off energy is given."]}, "run_times": {"this_property": ["r²SCAN+SOC single point with band energies (60 atoms, 12 k-points, with a search for the band edges over many further k-points): 1.8 min on 16 vCPUs (Intel Xeon)."]}}